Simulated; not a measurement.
{"formula": "Ca4GeN4", "space_group": "P2_1/c", "property": "point defect", "of": {"defect": "C on N's site", "site": ["N", "4e", 0.4036, 0.5188, 0.6096]}, "method": {"name": "HSE06 supercell at one k-point, with the atoms held where r²SCAN left them after a search in PBEsol, and corrected for its size", "program": "VASP 6.6.1, with our DFT code for the band gap and the permittivities, and pydefect 0.10.1 for the correction"}, "notes": ["Only the nearest neighbours are listed, so longer bonds may be left out.", "The remaining notes are on the crystal's structure and ground state.", "The gap in r²SCAN is typically 20 to 30% too narrow, by our tests."], "caution": "Some of these results are doubtful; see the notes after them.", "values": {"host_band_gap_eV": 2.46, "stable_charges": [3, 2, 1, -1], "further_charges_may_be_stable": true, "transition_levels": [{"charges": "+3/+2", "above_valence_band_eV": 0.89, "below_conduction_band_eV": 1.57}, {"charges": "+2/+1", "above_valence_band_eV": 1.46, "below_conduction_band_eV": 1.0}, {"charges": "+1/-1", "above_valence_band_eV": 1.74, "below_conduction_band_eV": 0.72}]}, "structure": {"cell": {"a": 9.232, "b": 6.027, "c": 11.107, "beta": 116.35}, "sites": [["Ca", "4e", 0.0476, 0.0766, 0.3793], ["Ca", "4e", 0.155, 0.0837, 0.1547], ["Ca", "4e", 0.3533, 0.656, 0.2303], ["Ca", "4e", 0.4222, 0.2443, 0.4557], ["Ge", "4e", 0.2304, 0.6405, 0.4473], ["N", "4e", 0.0884, 0.7466, 0.5144], ["N", "4e", 0.1643, 0.0846, 0.8135], ["N", "4e", 0.3024, 0.612, 0.8839], ["N", "4e", 0.4036, 0.5188, 0.6096]], "relaxed_in": "r²SCAN", "starting_structure": "a measured one from the Crystallography Open Database"}, "ground_state": {"method": "r²SCAN", "program": "our DFT code", "energy_above_hull_meV_per_atom": 0, "magnetic_order": "none"}, "notes_on_the_results": {"notes": ["Charges from +3 to −1 were calculated, in a supercell of 72 atoms whose images lie 11.0 Å apart. There, at one mean-value k-point, away from Γ, VASP relaxed 19 defect structures with PBEsol, and then, with r²SCAN, the best at each charge that the defect held. A relaxation stops, often at its first step in the second functional, once it is predicted to gain under 4 meV more in the first or 8 meV in the second, and that gain is counted. One that runs out of steps may have up to 50 meV left. The size correction (after Kumagai and Oba) uses a static permittivity of 13.9 to 17.0 by axis. Of three sites it is on the one that is lowest at a charge of −1, by 0.11 and 0.36 eV in PBEsol. Its other charges were started only there, and on another site its levels may differ. Of the four sites that N has, only three were calculated.", "VASP then ran HSE06 on five of the defect's structures and on the perfect cell, with the atoms held. Those are the states that were stable in r²SCAN or might become so, and the hybrid hasn't tested any other charge. The valence-band top is the perfect cell's highest level, moved by r²SCAN's step from its k-point to the true top, and the gap of 2.5 eV is HSE06's by our DFT code.", "As the Fermi level rises through the gap, the defect's charge goes from +3 to +2, then +1, then −1. (+3/+2) lies 0.89 eV above the valence-band top and 1.57 eV below the conduction-band bottom. (+2/+1) lies 1.46 eV above the valence-band top and 1.00 eV below the conduction-band bottom. (+1/−1) lies 1.74 eV above the valence-band top and 0.72 eV below the conduction-band bottom. It takes more than one electron at once, but there the charge 0 lies 0.09 eV higher, so near that a negative U isn't shown.", "Counting from the valence-band top, the study from r²SCAN's energies, in the same gap, has (+3/+2) at 0.89 eV; (+2/+1) at 1.46 eV; (+1/−1) at 1.71 eV.", "At a charge of −1, it has 1 Ge at 1.98 Å and 5 Ca at 2.38 to 2.61 Å, where N had 1 Ge at 1.95 Å and 5 Ca at 2.40 to 2.63 Å. At a charge of +1, it has 1 N at 1.29 Å and 5 Ca at 2.56 to 2.76 Å, where N had 1 Ge at 1.95 Å and 5 Ca at 2.40 to 2.63 Å (of which 1 Ge is now 2.15 Å away), and one N atom has moved 3.6 Å off its site. At a charge of +2, with one unpaired electron and 67% of the atoms' spin on one N, one C and one Ge, it has 1 N at 1.24 Å and 2 Ca at 2.68 to 2.76 Å, where N had 1 Ge at 1.95 Å and 5 Ca at 2.40 to 2.63 Å (of which 3 Ca are now 2.63 to 2.72 Å away and 1 Ge is now 2.26 Å away), and one N atom has moved 3.6 Å off its site. At a charge of +3, it has 1 N at 1.20 Å and 2 Ca at 2.68 to 2.73 Å, where N had 1 Ge at 1.95 Å and 5 Ca at 2.40 to 2.63 Å (of which 3 Ca are now 2.64 to 2.90 Å away and 1 Ge is now 2.58 Å away), and lies 0.4 Å off the site, and one N atom has moved 3.6 Å off its site.", "At a charge of +3, HSE06 leaves a force of 1.4 eV/Å, net of any in the perfect cell, on an atom, so that state might gain up to some tenths of an eV by relaxing.", "Not every starting structure settled in the search for a distortion that traps an electron at a charge of +1, so a lower state at a charge of 0 may have been missed.", "HSE06 often makes so wide a gap too narrow, by a few tenths of an eV or, in the widest, by over 2 eV, so levels may lie further from one edge or both than is given, and one just inside the true gap may be missed."], "on_the_method": {"known_error": "Only two deep acceptors' levels were checked, which were 0.06 and 0.13 eV deeper than measured."}}, "run_times": {"this_property": ["Our DFT code, r²SCAN single point (36 atoms, 16 k-points): 25 s on 4 vCPUs (Intel Xeon 6975P-C).", "Our DFT code, HSE06 single point (36 atoms, 16 k-points): 2.5 min on 32 vCPUs (Intel Xeon).", "Our DFT code, r²SCAN single point with band energies (36 atoms, 50 k-points, bands at 4 k-points): 47 s on 4 vCPUs (Intel Xeon 6975P-C).", "Our DFT code, r²SCAN DFPT Γ-point phonons, permittivity and Born charges with their ground state (36 atoms, 36 k-points, further k-points of its own for the field's response): 10 s on one H100 GPU.", "pydefect, finite-size charge corrections, 33 runs: 2 to 3 s each on 4 vCPUs (AMD EPYC), summing to 80 s.", "Its runs, timed or not, include those on the perfect crystal, and the semilocal search for the defect's structures."]}}